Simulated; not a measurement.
{"formula": "FeF3", "space_group": "Pm-3m", "property": "magnetic ordering temperature, exchange couplings and magnons", "method": {"name": "r²SCAN+U (U = 2.5 eV on Fe) fit to collinear orders' energies, with a classical Monte Carlo", "program": "The DFT code and UppASD 6.0.2", "known_error": "On oxides and fluorides with a U it was mostly too low, and came within a quarter of the measured ordering temperature for 7 of 9 in our first test but only 1 of 11 in a second, where it gave 0.1 to 2 times the measured one, and it was far too high for a ferromagnetic iodide."}, "notes": ["The couplings are from the energies of collinear orders, with the relaxed crystal held. 14 runs were made, in cells of up to 16 atoms. The k-meshes have 36 to 125 points.", "The magnons are from linear spin-wave theory without anisotropy.", "The Curie–Weiss temperature is much rougher than an ordering temperature, and can have the wrong sign where couplings compete.", "A coupling's neighbours are the number of such pairs that an atom of its first site has, on average.", "With the same couplings, quantum spins S would have mean-field and Curie–Weiss temperatures (S + 1)/S times as large as these classical ones.", "With a U the couplings and magnons may still be too strong. Classical spins order too low, which can hide that in the temperature.", "The remaining notes are on the crystal's structure and ground state.", "In our tests on five chlorides and bromides, the gap in r²SCAN with a U was up to 1.5 eV too narrow. We have tested no fluoride, whose gap may be several eV too narrow.", "r²SCAN+U can choose the wrong magnetic order, or give one to a crystal that really has none."], "values": {"neel_temperature_K": 465, "mean_field_temperature_K": 657, "curie_weiss_temperature_K": -718, "model_keeps_the_order": true, "magnon_bandwidth_meV": 68, "fastest_magnon_speed_km_per_s": 23, "mean_spins_with_what_they_induce_μB": {"Fe": 5.0}, "chief_couplings": [{"pair": "Fe–Fe", "distance_Å": 3.85, "neighbours": 6, "spins": "opposed", "J_meV": -29.6}, {"pair": "Fe–Fe", "distance_Å": 5.45, "neighbours": 12, "spins": "parallel", "J_meV": -0.42}, {"pair": "Fe–Fe", "distance_Å": 7.71, "neighbours": 6, "spins": "parallel", "J_meV": -0.46}]}, "measured": ["Measured on FeF3 (rhombohedral, R-3c): Curie-Weiss temperature -600 K (approximate).", "Measured on FeF3 (α, rhombohedral, R-3c): Néel temperature 365 K.", "Measured on FeF3 (R-3c): Néel temperature 363.2 K."], "structure": {"cell": {"a": 3.855}, "sites": [["Fe", "1a", 0, 0, 0], ["F", "3d", 0.5, 0, 0]], "relaxed_in": "r²SCAN+U (U = 2.5 eV on Fe)", "starting_structure": "a calculated one from the Materials Cloud three-dimensional crystals database, as copied in the data set Massive Atomic Diversity"}, "ground_state": {"method": "r²SCAN+U", "program": "dft", "energy_above_hull_meV_per_atom": 9, "magnetic_order": "antiferromagnetic"}, "notes_on_the_results": {"notes": ["They are fitted to E = −Σ J e·e over pairs of unit vectors, so a positive J favours parallel spins. There are 4 couplings, out to 7.7 Å, which take in those of longer bonds. Of the couplings, 1 is too small to tell from none, and taken as none. The fit misses the energies by 0.11 meV per spin, where those energies span 180 meV per spin.", "All of one atom's couplings add up to: Fe +170 meV. In such a sum each counts as positive where it favours this order. In the model, parallel spins lie 178 meV per spin above this order, with the structure held.", "In the model this order is stable against every small turn, so no spiral, canting or other order lies lower.", "The remaining notes are on the crystal's structure and ground state.", "The crystal lies 9 meV per atom above another structure of this formula, a measured one (COD 1000476) in space group R-3c."]}, "run_times": {"this_property": ["r²SCAN+U single point, 14 runs (spin-polarised): from 5 s (8 atoms, 5×5×5 k-mesh) to 30 s (16 atoms, 48 k-points) on 4 vCPUs, summing to 2.6 min.", "UppASD, classical Heisenberg Monte Carlo temperature scan with the model's ground state and spin waves (2 spins and 24 couplings per cell, supercells of some thousands of spins): 24 s on 16 vCPUs (AMD EPYC).", "Together these used 17 vCPU-minutes."]}}